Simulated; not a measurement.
{"formula": "CuMg(SO4)2", "space_group": "P2_1/c", "property": "band gap", "method": {"name": "HSE06, without phonons or spin–orbit coupling", "program": "dft", "known_error": "In our tests on nine magnetic oxides of copper, HSE06's gap was always wider than the measured one, by 1.4 eV on average."}, "notes": ["HSE06's band edges were sought on its k-mesh, at points where the ground state's bands lie at or near their edges, and where its own levels pointed to a narrower gap. So a place that symmetry doesn't fix is usually taken from those bands, and is only rough.", "Excitations within a partly filled d shell can absorb light far below this gap.", "Coordinates of k are in the reciprocal axes of the conventional cell.", "The remaining notes are on the crystal's structure and ground state.", "r²SCAN can choose the wrong magnetic order, or give one to a crystal that really has none."], "structure": {"cell": {"a": 4.889, "b": 8.413, "c": 7.909, "beta": 121.6}, "sites": [["Cu", "2a", 0, 0, 0], ["Mg", "2d", 0.5, 0, 0.5], ["S", "4e", 0.1845, 0.1826, 0.7261], ["O", "4e", 0.1268, 0.6389, 0.9448], ["O", "4e", 0.191, 0.1376, 0.2441], ["O", "4e", 0.2373, 0.1206, 0.9156], ["O", "4e", 0.4502, 0.1301, 0.7047]], "relaxed_in": "r²SCAN", "starting_structure": "a calculated one from the Open Quantum Materials Database"}, "values": {"band_gap_eV": 4.04, "gap_type": "indirect", "valence_top_at": "zone-boundary point k = (0.5, 0, 0)", "conduction_bottom_at": "near k = (0.29, 0.48, −0.49)", "least_direct_gap_eV": 4.07, "least_direct_gap_at": "zone-boundary point k = (0.5, 0.5, −0.5)", "sizes_of_the_largest_moments_within_atomic_spheres_μB": {"Cu": 0.79}}, "ground_state": {"method": "r²SCAN", "program": "dft", "energy_above_hull_meV_per_atom": 0, "band_gap_eV": 1.65, "magnetic_order": "antiferromagnetic"}, "run_times": {"this_property": ["HSE06 single point with band energies (24 atoms, 24 k-points, bands at 5 k-points, spin-polarised): 74 s on 16 vCPUs (AMD EPYC)."]}}